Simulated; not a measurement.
{"property": "binding energies and charge levels of a defect pair", "host": "zinc-blende GaAs", "formula": "GaAs", "space_group": "F-43m", "defect": "Ga on a site of As next to S on a site of As", "symbol": "Ga_As–S_As", "method": "The defects' values and the gaps are calculated by DFT, and not measured. The main ones are the hybrid HSE06's, with r²SCAN's beside them where those were obtained. The program is the DFT code, a plane-wave PAW code, at 420 eV, with one mean-value k-point in each supercell. In every functional the cell is held at r²SCAN's lattice, and the host's sites and the distances between them are r²SCAN's. At each charge r²SCAN relaxed many starts in the small cell (sites, bonds made or broken, spins and random moves), and the best of those in the main cell. HSE06 then relaxed the best few at the charges that might be stable, with further starts where a carrier might settle on one atom. In the main cell the lowest states' energies add r²SCAN's change from that k-point to a 2×2×2 mesh. Charged cells have Kumagai and Oba's correction (Phys. Rev. B 89, 195205), by our own code, with the static permittivity. Band edges are the perfect crystal's in the same functional, a hybrid's from a coarse mesh plus r²SCAN's change to a fine one, and they aren't shifted to the measured gap. As a check of the size, r²SCAN's lowest structures were relaxed again in the large cell. There is no spin–orbit coupling, dispersion term or vibrational energy. Each run's spin is collinear and fixed. Open shells with no net spin were tried only on dangling bonds in a covalent crystal, or where some moments had turned over by themselves. Holes on separate anions were mostly tried only with parallel spins, so their net spin is undecided.", "known_error": "Against 60 measured levels of pairs, most of them in Si and none a deep one in an oxide, this method's HSE06 missed by 0.09 eV on average and by at most 0.42, so close levels or spins may be in the wrong order, and 14 of the 60 came out metastable or at or beyond a band's edge. Against 18 measured binding energies HSE06 missed by 0.21 eV on average and by at most 0.74, nearly always binding too strongly. Other functionals' values weren't checked against measurements. Levels in wide-gap oxides and nitrides are probably less sure, since they move with the share of exact exchange. The large cell moved about 95% of r²SCAN's levels and bindings by 0.09 eV or less, though it tends to move a layered host's further. Searching 61 defects again, with three times the random moves, found a lower state in HSE06 for 5 of them, by 0.2 to 0.5 eV, and at 7 of 183 stable charges.", "definitions": "The two parts are nearest neighbours of their kinds of site, and an interstitial lies beside its partner or on an atom beside it. A binding energy is the separate parts' energy less the pair's, so it's positive where they attract. At a fixed charge the parts share it in the cheapest way that their counted states allow, which may leave a hole (h⁺) or an electron (e⁻) to the crystal. At a given Fermi level each has its own stable charge, and electrons come and go at that level. A neutral defect is the lowest of its neutral state and its charged ones with their carriers given to the crystal, at the band's edge or self-trapped. Each charge has the lowest sites, shape and spin that were found for it, so a level may join states on unlike sites. Levels are thermodynamic. Stable charges, structures and unlabelled values are HSE06's. A level at or just beyond an edge is of a localised state, and may lie inside the real gap, above all where HSE06's is too narrow. Another functional's values are for the same charges, from its own valence band, and may lie outside its own gap. They're left out where no such state was obtained in it, or its lowest isn't counted. A state isn't counted if a carrier has over 30% of its weight spread on the far half of the atoms, so shallow, hydrogen-like levels are missing, and such a donor or acceptor shows as charged across the gap. Nor is one in which the host breaks down at an extreme charge, by joining its anions with more holes than the parts bring or by further atoms leaving their sites, though most that have a milder charge's shape do count, as do most pairs with v_O at +2. Such states weren't searched in full. A state's energy is its cell's less the perfect cell's, with its electrons exchanged at the valence band's top and no reservoir for its atoms. Its nearest atoms are in Å from its middle. An atom's moment is the spin in its share of the cell, which can be a neighbour's dangling bond's. A small v is a vacancy.", "notes_with_values_in_HSE06_unless_they_name_another_method": ["Some of these results are doubtful; see the notes after them."], "band_gap_eV": {"HSE06": 1.35, "r2SCAN": 0.96}, "binding_energies": {"at_fixed_charge": [{"reaction": "Ga_As(0) + S_As(+1) → Ga_As–S_As(+1)", "binding_eV": {"HSE06": 0.16, "r2SCAN": 0.16, "r2SCAN_in_the_large_cell": 0.17}}, {"reaction": "Ga_As(-1) + S_As(+1) → Ga_As–S_As(0)", "binding_eV": {"HSE06": 0.38, "r2SCAN": 0.37, "r2SCAN_in_the_large_cell": 0.37}}, {"reaction": "Ga_As(-2) + S_As(+1) → Ga_As–S_As(-1)", "binding_eV": {"HSE06": 0.61, "r2SCAN": 0.59, "r2SCAN_in_the_large_cell": 0.58}}], "by_fermi_level_in_HSE06": [{"fermi_level": "the valence band's top", "reaction": "Ga_As(+1) + S_As(+1) + e⁻ → Ga_As–S_As(+1)", "binding_eV": {"HSE06": -0.03}}, {"fermi_level": "mid-gap", "reaction": "Ga_As(-1) + S_As(+1) + e⁻ → Ga_As–S_As(-1)", "binding_eV": {"HSE06": 0.57}}, {"fermi_level": "the conduction band's bottom", "reaction": "Ga_As(-2) + S_As(+1) → Ga_As–S_As(-1)", "binding_eV": {"HSE06": 0.61}}], "between_neutral_defects_in_HSE06": {"binding_eV": {"HSE06": 1.3}, "with_their_carriers_in_the_crystal": ["S_As(+1)"]}, "further_apart_in_r2SCAN": {"charge": -1, "about": "Some pairings beyond nearest neighbours, on the nearest pair's kinds of site, each relaxed once at its spin, with no search. A negative energy means that it's bound more strongly.", "pairings": [{"sites_apart_Å": 5.67, "energy_above_the_nearest_pair_eV": {"r2SCAN": 0.21}}]}}, "stable_charges_in_HSE06": [1, 0, -1], "charge_transition_levels": [{"transition": "(+1/0)", "above_valence_band_eV": {"HSE06": 0.22, "r2SCAN": 0.05, "r2SCAN_in_the_large_cell": 0.04}, "below_conduction_band_in_HSE06_eV": 1.13}, {"transition": "(0/-1)", "above_valence_band_eV": {"HSE06": 0.49, "r2SCAN": 0.31, "r2SCAN_in_the_large_cell": 0.33}, "below_conduction_band_in_HSE06_eV": 0.86}], "parts_alone": {"Ga_As": {"stable_charges_in_HSE06": [1, 0, -1, -2], "charge_transition_levels": [{"transition": "(+1/0)", "above_valence_band_eV": {"HSE06": 0.2, "r2SCAN": 0.0, "r2SCAN_in_the_large_cell": 0.04}, "below_conduction_band_in_HSE06_eV": 1.15}, {"transition": "(0/-1)", "above_valence_band_eV": {"HSE06": 0.44, "r2SCAN": 0.26, "r2SCAN_in_the_large_cell": 0.23}, "below_conduction_band_in_HSE06_eV": 0.91}, {"transition": "(-1/-2)", "above_valence_band_eV": {"HSE06": 0.71, "r2SCAN": 0.53, "r2SCAN_in_the_large_cell": 0.54}, "below_conduction_band_in_HSE06_eV": 0.63}]}, "S_As": {"stable_charges_in_HSE06": [1], "charge_transition_levels": []}}, "states": [{"method": "HSE06, with r²SCAN's change to the finer mesh in its energy", "charge": 3, "stable_for_fermi_levels_eV": null, "net_spin_μB": 0, "structure": "One Ga lies on a 4-fold site of As, with 4 Ga at 2.41 to 2.71 Å. One S lies on a 4-fold site of As, with 4 Ga at 2.44 to 2.47 Å. Those two atoms are 3.95 Å apart.", "energy_eV": {"HSE06": 5030.774}, "of_which_Kumagai_Oba_correction_eV": 0.565}, {"method": "HSE06, with r²SCAN's change to the finer mesh in its energy", "charge": 2, "stable_for_fermi_levels_eV": null, "net_spin_μB": 1, "structure": "One Ga lies on a 4-fold site of As, with 4 Ga at 2.41 to 2.94 Å. One S lies on a 4-fold site of As, with 4 Ga at 2.45 to 2.48 Å. Those two atoms are 4.04 Å apart. Its largest moments, in μB, are 0.24 on Ga, 0.14 on Ga and 0.10 on Ga.", "energy_eV": {"HSE06": 5030.413}, "of_which_Kumagai_Oba_correction_eV": 0.244}, {"method": "HSE06, with r²SCAN's change to the finer mesh in its energy", "charge": 1, "stable_for_fermi_levels_eV": [0.0, 0.22], "net_spin_μB": 2, "structure": "One Ga lies on a 4-fold site of As, with 4 Ga at 2.40 to 2.52 Å. One S lies on a 4-fold site of As, with 4 Ga at 2.44 to 2.49 Å. Those two atoms are 4.03 Å apart. Its largest moments, in μB, are 0.49 on Ga, 0.19 on Ga, 0.19 on Ga and 0.16 on Ga.", "energy_eV": {"HSE06": 5030.306}, "of_which_Kumagai_Oba_correction_eV": 0.043, "nearest_atoms": ["Ga 0.00 1.42 -1.42", "S 0.00 -1.42 1.42", "Ga 1.39 0.04 -0.04", "Ga 1.44 -2.82 2.82", "Ga -1.42 0.05 2.79", "Ga -1.42 -2.79 -0.06", "Ga -1.46 0.07 -2.97", "Ga -1.46 2.97 -0.07", "Ga 1.37 2.92 -2.92"], "next_state_found": {"method": "HSE06, with r²SCAN's change to the finer mesh in its energy", "higher_by_eV": {"HSE06": 0.02}, "net_spin_μB": 0, "structure": "One Ga lies on a 4-fold site of As, with 4 Ga at 2.39 to 2.93 Å. One S lies on a 4-fold site of As, with 4 Ga at 2.44 to 2.50 Å. Those two atoms are 4.06 Å apart."}}, {"method": "HSE06, with r²SCAN's change to the finer mesh in its energy", "charge": 0, "stable_for_fermi_levels_eV": [0.22, 0.49], "net_spin_μB": 1, "structure": "One Ga lies on a 4-fold site of As, with 4 Ga at 2.38 to 2.52 Å. One S lies on a 4-fold site of As, with 4 Ga at 2.43 to 2.52 Å. Those two atoms are 4.06 Å apart. Its largest moments, in μB, are 0.24 on Ga and 0.21 on Ga.", "energy_eV": {"HSE06": 5030.521}, "of_which_Kumagai_Oba_correction_eV": 0, "nearest_atoms": ["Ga 1.46 1.42 0.01", "S -1.46 -1.42 -0.01", "Ga 2.85 0.09 1.40", "Ga 0.01 0.11 -1.37", "Ga -2.85 -2.80 -1.44", "Ga 2.77 2.94 -1.36", "Ga -2.82 0.06 1.40", "Ga 0.03 -2.78 1.42", "Ga 0.03 2.98 1.37"]}, {"method": "HSE06, with r²SCAN's change to the finer mesh in its energy", "charge": -1, "stable_for_fermi_levels_eV": [0.49, 1.35], "net_spin_μB": 0, "structure": "One Ga lies on a 4-fold site of As, with 4 Ga at 2.36 to 2.39 Å. One S lies on a 4-fold site of As, with 4 Ga at 2.42 to 2.59 Å. Those two atoms are 4.08 Å apart.", "energy_eV": {"HSE06": 5031.008}, "of_which_Kumagai_Oba_correction_eV": 0.117, "nearest_atoms": ["Ga 1.44 1.44 0.01", "S -1.44 -1.44 -0.01", "Ga 0.07 2.83 1.35", "Ga 2.84 0.07 1.34", "Ga 0.11 0.10 -1.41", "Ga 2.80 2.78 -1.42", "Ga -2.82 -2.82 -1.44", "Ga 0.04 -2.81 1.41", "Ga -2.80 0.03 1.41"]}], "search": {"charges_tried": [-3, -2, -1, 0, 1, 2, 3, 4, 5], "r2SCAN_relaxations_in_the_small_cell": 432, "r2SCAN_relaxations_in_the_main_cell": 41, "HSE06_relaxations": 10}, "host_crystal": {"lattice": "relaxed in r²SCAN", "primitive_cell_Å": ["2.8335 -2.8335 0.0000", "-2.8335 0.0000 -2.8333", "2.8335 2.8335 0.0000"], "atoms_Å": ["Ga 0.0000 0.0000 0.0000", "As 1.4167 -1.4167 -1.4167"], "static_permittivity_in_r2SCAN_xx_yy_zz": [13.6, 13.6, 13.6], "supercells": {"small": {"atoms": 64, "nearest_image_Å": 11.3}, "main": {"atoms": 216, "nearest_image_Å": 17.0, "matrix": [[3, 6, 3], [3, 0, 3], [3, 0, -3]], "k_point": [0.23, -0.23, -0.25]}, "large": {"atoms": 440, "nearest_image_Å": 23.7}}}, "notes_on_the_results": {"notes_with_values_in_HSE06_unless_they_name_another_method": ["Ga_As–S_As(+1) has another spin within 0.1 eV, so its spin is undecided.", "Ga_As(+1) has another spin within 0.1 eV, so its spin is undecided.", "Ga_As(0) has another spin within 0.1 eV, so its spin is undecided."]}, "run_times": ["search of many r²SCAN relaxations, four at a time, in the small cell, 13 runs (64 atoms): 1,134 to 2,656 s each on 16 vCPUs (AMD EPYC, Intel Xeon).", "r²SCAN relaxation, in the main cell: 72 s on 32 vCPUs (AMD EPYC).", "r²SCAN relaxation, in the main cell, 42 runs: 7 to 25 s each on one H100.", "HSE06 band edges, in the primitive cell (2 atoms): 15 s on 32 vCPUs (AMD EPYC).", "r²SCAN band edges, in the primitive cell, 2 runs (2 atoms): 6 to 25 s each on 32 vCPUs (AMD EPYC).", "HSE06 relaxation, in the main cell, 11 runs: 16 to 95 s each on one H100.", "r²SCAN single point, in the main cell on 2×2×2 k-points: 273 s on 32 vCPUs (AMD EPYC).", "r²SCAN single point, in the main cell on 2×2×2 k-points, 21 runs: 11 to 22 s each on one H100.", "r²SCAN single point, in the main cell, 8 runs: 5 to 9 s each on one H100.", "r²SCAN relaxation, in the large cell, 5 runs: 14 to 49 s each on one H100."]}